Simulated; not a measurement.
{"film": "amorphous In–Ga–Zn oxide (In:Ga:Zn = 2:2:1)", "defect": "one added H", "series": "Added H atoms in amorphous In–Ga–Zn oxide (In:Ga:Zn = 2:2:1), from site to site", "method": "Plane-wave PAW DFT in our DFT code, at the one k-point (¼, ¼, ¼) and at the film's own fixed lattice. r²SCAN found the structures, with the middle of a smooth cutoff at 330 eV in the searches and then at 540 eV. HSE06, DD-PBE0 and HISS are single points at those structures, at 510 eV. DD-PBE0 has 1/ε∞ = 0.278 of exact exchange, by the film's calculated ε∞, and HISS is a double range-separated hybrid. An even number of electrons was relaxed without spin, and then tested for a lower magnetic state in r²SCAN, but in the hybrids only at saddles with a narrow gap. \"HSE06, relaxed\" is no single point, but has each structure converged again in HSE06. At each charge DFT relaxed starting structures about the site, and for a full shell that stayed there a learned potential proposed more. The lowest form at the site was taken, which needn't be the lowest in the cell. Where hops were searched, it then settled, step by step, into any lower minimum that it reaches with its electrons kept, either over less than 0.2 eV or, if that minimum is no hop away, by a way no higher than its lowest hop. Values are for the settled form unless they say otherwise. H was searched throughout one sphere, of radius 3.5 Å about an O, so its forms lie at different places. At +1 it's a hydroxyl. At −1 it was searched as H⁻ on metal, and separately as a hydroxyl beside two electrons that metals trap within 4.2 Å of the H, and a level takes the lower of those in each method unless it says otherwise. That second search mostly began by drawing two metals together as the O between them made way. It had no learned potential, hops or settling, so how fast its form arises is unknown, and charge 0 wasn't started from it. A hop moves an O or H by over 1.5 Å to another site, or changes what an H is bonded to. It keeps any trapped electrons at every minimum and saddle on its way, and in r²SCAN has a barrier back of at least 0.15 eV. Its barrier is r²SCAN's highest saddle over the start, with no zero-point energy or correction for images. Where it has several, those within 0.1 eV of that one were tested too, and some lower ones, as where its prefactor is large. Its rate adds the waiting time over any of them that lengthens the wait by a quarter or more in some method. An untested one may still be the slowest. A rate is along that one way, and counts no time in any minimum but the start. A hop's end may fall further. A single hop may be undone, so these aren't the activation energies of diffusion. Climbing-image nudged elastic bands (NEBs) ran towards the likeliest neighbouring minima. A saddle was sought at each hump, and any that converged was relaxed down both sides, until saddles, or NEBs with no hump, joined the two ends, or a few rounds had run. The lowest hops found are given, with each sort of end in turn. Rates are from harmonic transition-state theory with quantum modes and no thermal expansion, times Skodje and Truhlar's tunnelling factor for a parabolic barrier. A prefactor is one saddle's rate divided by exp(−barrier/kT), so it includes the zero-point energy, which the barrier leaves out. Every method's rate has r²SCAN's prefactor, in which any other mode within 15 cm⁻¹ of zero counts as 15. The modes are the whole cell's, at the lower cutoff. Structures and charges are r²SCAN's. In, Ga and Zn count as bonded to O within 2.65, 2.35 and 2.5 Å, and to H within 2.45, 2.2 and 2.25. A bond to O is broken or made if it passes that by 0.15 Å on both sides. Coordinates are in Å from the O, the vacant site, the H or the middle of two H.", "film's_making": "The film is modelled by 8 cubic, periodic and stoichiometric cells of 168 atoms, with no surface and no hydrogen of their own. A learned potential cooled each from a melt, at 10 K/ps from 1,900 to 700 K, at no pressure. r²SCAN relaxed the cells to zero pressure, though a cube keeps a shear stress of about 1 GPa, and aged them: it put a vacancy (neutral, and +2) or a proton at each O, or a hydride beside each metal atom, relaxed, undid that and relaxed again, and kept any form that was over 0.04 eV lower with no O–O or metal–metal bond. A wider search can still find lower ones. A sputtered or ALD film isn't made so, and its structure may differ.", "known_errors": "At 34 sites r²SCAN's search was repeated with twice the effort and another seed. Of their 50 lowest barriers, 37 stayed within 0.05 eV. The rest moved by a median of 24%, and three several-fold, mostly as the defect began in another form. At the full cutoff and with opposite finite differences, 12 hops' r²SCAN prefactors moved by 0.08 of a decade (root mean square; 20%), but the harmonic approximation itself wasn't tested. Converged again in cells eight times as large, in r²SCAN at the lower cutoff, 61 barriers moved by 0.10 eV (root mean square; 12% of their mean), and most where the defect rearranges the film widely. Nine more had saddles whose filled level lay over r²SCAN's conduction edge or within 0.3 eV of it, and at least four of those ionised. Even with their electrons kept at the defect, the nine fell by 25% on average (17% in HSE06 at those structures), and two by over 75%. At the same structures, 31 r²SCAN barriers differed in VASP by 0.05 eV (root mean square; 6%). Against the RPA at the same structures, 36 barriers of defects with H were on average 12% lower in r²SCAN, and 7 to 8% in HSE06 and DD-PBE0, while HISS's scattered by 12%. For 24 of bare vacancies, the root mean square difference was 5% in HSE06 and DD-PBE0, 10% in r²SCAN and 14% in HISS. ", "lab_check": "We found no measurement of single hops in a film, or of H⁻'s, so only H⁺'s long-range diffusion was tested. For H⁺ in crystalline In₂O₃, HSE06's diffusivity at 450 °C was 6 times the measured one, within our bar of 30 times, but its activation energy was 44% (0.21 eV) too high, which misses our bar of 25%. In amorphous InGaZnO₄, HSE06's diffusivity (a geometric mean of eight cells) was off from four measured ones by a factor of 12 (from the logarithms' root mean square), within the bar of 30, being about 12 times too low at 100 °C and 19 times too high at 400. Its activation energy was 54% (0.44 eV) over the slope through those four, which misses the bar of 25%, and the other methods' were 46 to 68% over. The search was widened after the first comparison, in which HSE06 had a factor of 14 and 61%. The four are from one study, by way of a later paper's figure, of films rich in H whose ratio we took to be 1:1:1, and don't lie on one line: deuterium's slope up to 200 °C is 0.89 eV, and H's from 300 °C is 1.29. In crystalline ZnO, where we set no bar as measured slopes disagree, HSE06's diffusivity at 300 °C was about 85 times two measured ones, which traps may lower. Models of films' anneals and transistors' drift that were built on like calculations have missed their tests against measurements.", "cell": {"atoms": "In28 Ga28 Zn14 O98", "side_Å": 12.98, "film's_density_g/cm³": 5.88}, "site": "cell 8, site 157, an O that was chosen at random, apart from its cell's others", "charges": [{"charge": "+1", "start": {"hydrogen_is": "a hydroxyl", "hydrogen": [{"nearest_O_Å": 0.991, "next_O_Å": 1.85, "between_those_O_Å": 2.82, "nearest_O's_metals": "Ga at 1.88 Å (4 O), Ga at 1.96 Å (4 O)", "Bader_charge_e": 0.62}]}, "search": "46 relaxations at neighbouring places, 31 NEBs and 42 saddles", "hops": [{"hop": "the proton moves to another O", "saddles_on_the_way": 2, "H_moves_Å": [4.02], "film's_change": {"furthest_move": "O by 0.77 Å", "move_over_0.5_Å": "1 O", "bonds_made": "2 In–O"}, "saddle": {"its_unstable_mode_moves_most": "H", "hydrogen": [{"nearest_O_Å": 1.225, "next_O_Å": 1.25, "between_those_O_Å": 2.47, "nearest_O's_metals": "In at 2.03 Å (5 O), Ga at 2.04 Å (5 O)", "Bader_charge_e": 0.62}], "atoms_within_3.5_Å_of_the_moving_H_xyz": "H 0.00 0.00 0.00; O 0.27 0.36 1.14; O -0.40 -0.28 -1.16; Ga -2.18 0.21 -0.84; O -2.25 -0.49 0.87; Ga 0.93 0.07 -2.42; O 1.62 1.51 -1.53; In 1.93 -0.60 1.79; Ga -1.37 0.30 2.35; In 0.06 2.79 -0.94; O -1.89 2.02 -1.15; O 1.42 -1.75 -2.45; Zn -2.44 -2.37 0.38", "imaginary_wavenumber_cm⁻¹": 962}, "end": {"hydrogen_is": "a hydroxyl", "hydrogen": [{"nearest_O_Å": 0.979, "next_O_Å": 1.95, "between_those_O_Å": 2.8, "nearest_O's_metals": "In at 2.05 Å (5 O), Ga at 2.17 Å (5 O), In at 2.40 Å (6 O)", "Bader_charge_e": 0.61}]}, "end_over_the_start_eV": {"r²SCAN": 0.43, "HSE06": 0.42, "DD-PBE0": 0.4, "HISS": 0.33, "HSE06, relaxed": 0.43}, "barrier_eV": {"r²SCAN": 0.84, "HSE06": 0.83, "DD-PBE0": 0.84, "HISS": 0.86, "HSE06, relaxed": 0.84}, "barrier's_range_across_methods": {"eV": 0.03, "percent_of_their_mean": 3}, "zero-point_change_eV": -0.11, "rates": {"100 °C": {"prefactor_THz": 88.0, "log10_of_the_rate_per_second": {"r²SCAN": 2.6, "HSE06": 2.7, "DD-PBE0": 2.6, "HISS": 2.3, "HSE06, relaxed": 2.7}, "range_in_decades": 0.4, "H's_rate_over_D's": 4.9}, "250 °C": {"prefactor_THz": 25.0, "log10_of_the_rate_per_second": {"r²SCAN": 5.3, "HSE06": 5.4, "DD-PBE0": 5.4, "HISS": 5.1, "HSE06, relaxed": 5.4}, "range_in_decades": 0.3, "H's_rate_over_D's": 3.0}, "400 °C": {"prefactor_THz": 14.0, "log10_of_the_rate_per_second": {"r²SCAN": 6.9, "HSE06": 6.9, "DD-PBE0": 6.9, "HISS": 6.7, "HSE06, relaxed": 6.9}, "range_in_decades": 0.2, "H's_rate_over_D's": 2.3}}}, {"hop": "the proton moves to another O", "saddles_on_the_way": 2, "H_moves_Å": [4.95], "film's_change": {"furthest_move": "O by 0.85 Å", "move_over_0.5_Å": "1 O", "bonds_broken": "1 In–O", "bonds_made": "1 In–O"}, "saddle": {"its_unstable_mode_moves_most": "H", "hydrogen": [{"nearest_O_Å": 0.962, "next_O_Å": 2.53, "between_those_O_Å": 3.13, "nearest_O's_metals": "Zn at 2.07 Å (5 O), In at 2.11 Å (6 O)", "Bader_charge_e": 0.5}], "atoms_within_3.5_Å_of_the_moving_H_xyz": "H 0.00 0.00 0.00; O -0.16 -0.56 -0.77; Zn -0.81 0.55 1.86; In 1.73 -0.27 -1.65; O 0.28 -1.00 2.31; Zn -1.72 0.13 -1.94; O 1.25 1.90 -1.29; O 0.07 2.14 1.51; Ga -0.06 2.70 -0.27; O -2.54 0.18 1.27; O 2.50 -1.35 0.07; O -1.61 2.12 -1.10; Ga 1.63 -2.02 1.60; O -2.21 -1.91 -1.82; In -3.04 -1.65 0.21", "imaginary_wavenumber_cm⁻¹": 186}, "end": {"hydrogen_is": "a hydroxyl", "hydrogen": [{"nearest_O_Å": 0.97, "next_O_Å": 2.26, "between_those_O_Å": 3.16, "nearest_O's_metals": "Zn at 2.08 Å (4 O), In at 2.16 Å (6 O), Zn at 2.18 Å (6 O)", "Bader_charge_e": 0.57}]}, "end_over_the_start_eV": {"r²SCAN": -0.02, "HSE06": -0.01, "DD-PBE0": -0.02, "HISS": -0.05, "HSE06, relaxed": 0.0}, "barrier_eV": {"r²SCAN": 0.86, "HSE06": 0.91, "DD-PBE0": 0.9, "HISS": 0.91, "HSE06, relaxed": 0.92}, "barrier's_range_across_methods": {"eV": 0.06, "percent_of_their_mean": 6}, "zero-point_change_eV": -0.03, "rates": {"100 °C": {"prefactor_THz": 17.0, "log10_of_the_rate_per_second": {"r²SCAN": 1.6, "HSE06": 1.0, "DD-PBE0": 1.1, "HISS": 1.0, "HSE06, relaxed": 0.8}, "range_in_decades": 0.8, "H's_rate_over_D's": 1.2}, "250 °C": {"prefactor_THz": 17.0, "log10_of_the_rate_per_second": {"r²SCAN": 4.9, "HSE06": 4.5, "DD-PBE0": 4.6, "HISS": 4.5, "HSE06, relaxed": 4.4}, "range_in_decades": 0.5, "H's_rate_over_D's": 1.2}, "400 °C": {"prefactor_THz": 18.0, "log10_of_the_rate_per_second": {"r²SCAN": 6.8, "HSE06": 6.4, "DD-PBE0": 6.5, "HISS": 6.4, "HSE06, relaxed": 6.4}, "range_in_decades": 0.4, "H's_rate_over_D's": 1.1}}}, {"hop": "the proton moves to another O", "saddles_on_the_way": 3, "H_moves_Å": [4.04], "film's_change": {"furthest_move": "O by 0.68 Å", "move_over_0.5_Å": "1 O and 1 Ga", "bonds_broken": "1 Ga–O", "bonds_made": "2 In–O"}, "saddle": {"its_unstable_mode_moves_most": "H", "hydrogen": [{"nearest_O_Å": 1.246, "next_O_Å": 1.27, "between_those_O_Å": 2.36, "nearest_O's_metals": "Ga at 1.87 Å (4 O), Ga at 1.93 Å (4 O)", "Bader_charge_e": 0.59}], "atoms_within_3.5_Å_of_the_moving_H_xyz": "H 0.00 0.00 0.00; O 0.15 0.14 -1.23; O -0.90 0.07 0.88; Ga -1.52 0.95 -0.70; Zn -1.69 -1.74 0.62; O 1.17 1.38 1.76; Ga 1.67 0.73 -2.15; Ga -0.46 1.04 2.70; O -1.35 -2.34 -1.19; O -1.10 2.72 -0.87; In 0.54 -2.40 -1.91; O 2.25 -1.06 -2.14; O 2.30 2.08 -1.11; O -2.87 0.24 -1.64; In 2.70 0.11 2.05", "imaginary_wavenumber_cm⁻¹": 1326}, "end": {"hydrogen_is": "a hydroxyl", "hydrogen": [{"nearest_O_Å": 0.98, "next_O_Å": 1.75, "between_those_O_Å": 2.64, "nearest_O's_metals": "Ga at 1.88 Å (4 O), Zn at 1.97 Å (4 O)", "Bader_charge_e": 0.61}]}, "end_over_the_start_eV": {"r²SCAN": 0.22, "HSE06": 0.2, "DD-PBE0": 0.18, "HISS": 0.12, "HSE06, relaxed": 0.21}, "barrier_eV": {"r²SCAN": 1.2, "HSE06": 1.22, "DD-PBE0": 1.23, "HISS": 1.28, "HSE06, relaxed": 1.21}, "barrier's_range_across_methods": {"eV": 0.08, "percent_of_their_mean": 6}, "zero-point_change_eV": -0.1, "rates": {"100 °C": {"prefactor_THz": 240.0, "log10_of_the_rate_per_second": {"r²SCAN": -1.9, "HSE06": -2.1, "DD-PBE0": -2.2, "HISS": -2.9, "HSE06, relaxed": -1.9}, "range_in_decades": 1.0, "H's_rate_over_D's": 7.8}, "250 °C": {"prefactor_THz": 45.0, "log10_of_the_rate_per_second": {"r²SCAN": 2.1, "HSE06": 1.9, "DD-PBE0": 1.8, "HISS": 1.3, "HSE06, relaxed": 2.0}, "range_in_decades": 0.7, "H's_rate_over_D's": 3.4}, "400 °C": {"prefactor_THz": 22.0, "log10_of_the_rate_per_second": {"r²SCAN": 4.3, "HSE06": 4.2, "DD-PBE0": 4.1, "HISS": 3.8, "HSE06, relaxed": 4.3}, "range_in_decades": 0.6, "H's_rate_over_D's": 2.5}}}]}, {"charge": "−1", "start": {"hydrogen_is": "H on metal", "hydrogen": [{"nearest_O_Å": 2.558, "its_metals": "Zn at 1.68 Å (4 O), Ga at 1.69 Å (4 O)", "Bader_charge_e": -0.43}]}, "search": "22 relaxations at neighbouring places, 17 NEBs and 18 saddles", "ionising": "It can give electrons to the conduction band, as it becomes a hydroxyl. In r²SCAN the lowest such way found has its top 1.27 eV over the start. That is only an upper bound, and has no rate, since the band lies well over its true edge at this k-point.", "hops": [{"hop": "H moves among the metals", "saddles_on_the_way": 2, "H_moves_Å": [2.74], "film's_change": {"furthest_move": "O by 1.01 Å", "move_over_0.5_Å": "3 O", "bonds_broken": "5 In–O and 2 Zn–O", "bonds_made": "1 In–O"}, "saddle": {"its_unstable_mode_moves_most": "H", "hydrogen": [{"nearest_O_Å": 2.256, "its_metals": "Ga at 1.76 Å (4 O), Ga at 2.06 Å (4 O)", "Bader_charge_e": -0.48}], "atoms_within_3.5_Å_of_the_moving_H_xyz": "H 0.00 0.00 0.00; Ga 0.39 -1.36 1.05; Ga 0.51 -0.53 -1.93; O 0.84 -1.96 -0.73; O -0.63 2.13 1.14; O 1.04 -0.24 2.45; O -0.88 0.62 -2.58; In -2.45 1.40 0.59; O -1.20 -2.15 1.64; O -3.08 -0.20 -0.58; O 1.99 0.49 -2.38; In -0.31 1.19 3.07; O -1.59 -1.98 -2.28; Ga 0.95 3.11 1.22; O 2.50 2.34 0.62", "imaginary_wavenumber_cm⁻¹": 98}, "end": {"hydrogen_is": "H on metal", "hydrogen": [{"nearest_O_Å": 2.448, "its_metals": "Ga at 1.69 Å (4 O), In at 2.05 Å (5 O)", "Bader_charge_e": -0.48}]}, "end_over_the_start_eV": {"r²SCAN": 0.71, "HSE06": 0.73, "DD-PBE0": 0.74, "HISS": 0.77, "HSE06, relaxed": 0.72}, "barrier_eV": {"r²SCAN": 0.88, "HSE06": 0.9, "DD-PBE0": 0.92, "HISS": 0.99, "HSE06, relaxed": 0.89}, "barrier's_range_across_methods": {"eV": 0.1, "percent_of_their_mean": 11}, "zero-point_change_eV": -0.06, "rates": {"100 °C": {"prefactor_THz": 110.0, "log10_of_the_rate_per_second": {"r²SCAN": 2.2, "HSE06": 1.9, "DD-PBE0": 1.6, "HISS": 0.7, "HSE06, relaxed": 2.0}, "range_in_decades": 1.4, "H's_rate_over_D's": 1.4}, "250 °C": {"prefactor_THz": 78.0, "log10_of_the_rate_per_second": {"r²SCAN": 5.4, "HSE06": 5.2, "DD-PBE0": 5.0, "HISS": 4.4, "HSE06, relaxed": 5.3}, "range_in_decades": 1.0, "H's_rate_over_D's": 1.2}, "400 °C": {"prefactor_THz": 66.0, "log10_of_the_rate_per_second": {"r²SCAN": 7.2, "HSE06": 7.1, "DD-PBE0": 6.9, "HISS": 6.4, "HSE06, relaxed": 7.1}, "range_in_decades": 0.8, "H's_rate_over_D's": 1.2}}}, {"hop": "from H on metal to a hydroxyl", "saddles_on_the_way": 1, "H_moves_Å": [2.28], "film's_change": {"furthest_move": "O by 0.72 Å", "move_over_0.5_Å": "1 O", "bonds_broken": "1 Ga–O"}, "saddle": {"its_unstable_mode_moves_most": "H", "hydrogen": [{"nearest_O_Å": 1.422, "next_O_Å": 2.61, "between_those_O_Å": 2.84, "nearest_O's_metals": "Zn at 1.87 Å (4 O), Zn at 2.01 Å (5 O), In at 2.11 Å (6 O)", "its_metals": "Ga at 1.69 Å (3 O), Zn at 1.77 Å (3 O)", "Bader_charge_e": -0.12}], "atoms_within_3.5_Å_of_the_moving_H_xyz": "H 0.00 0.00 0.00; O 0.94 -0.34 -1.01; Ga -1.51 -0.64 0.42; Zn 0.71 1.19 1.10; Zn 0.30 0.90 -2.27; O -1.26 -2.13 -0.85; O 2.16 0.00 1.52; Zn 2.64 -0.84 -0.08; O -2.93 0.34 -0.37; In 0.49 -2.10 -2.08; O -1.51 -1.90 1.83; O 1.79 2.53 -0.02; O -1.27 1.81 -2.65", "imaginary_wavenumber_cm⁻¹": 1054}, "end": {"hydrogen_is": "a hydroxyl", "hydrogen": [{"nearest_O_Å": 0.982, "next_O_Å": 2.39, "between_those_O_Å": 2.79, "nearest_O's_metals": "Zn at 1.92 Å (4 O), Zn at 2.11 Å (5 O), In at 2.15 Å (6 O)", "Bader_charge_e": 0.49}], "trapped_electrons": {"of_the_highest_filled_level": "Ga with 3 O has 20% (and gains 0.82 e), Zn with 3 O has 14% (and gains 0.34 e)", "closest_of_those_metals": "Ga–Zn at 2.59 Å, against 3.30 in the perfect film"}}, "end_over_the_start_eV": {"r²SCAN": 0.76, "HSE06": 0.73, "DD-PBE0": 0.75, "HISS": 0.85, "HSE06, relaxed": 0.74}, "barrier_eV": {"r²SCAN": 1.41, "HSE06": 1.46, "DD-PBE0": 1.48, "HISS": 1.56, "HSE06, relaxed": 1.45}, "barrier's_range_across_methods": {"eV": 0.16, "percent_of_their_mean": 11}, "zero-point_change_eV": -0.06, "rates": {"100 °C": {"prefactor_THz": 150.0, "log10_of_the_rate_per_second": {"r²SCAN": -4.8, "HSE06": -5.5, "DD-PBE0": -5.8, "HISS": -7.0, "HSE06, relaxed": -5.5}, "range_in_decades": 2.1, "H's_rate_over_D's": 2.8}, "250 °C": {"prefactor_THz": 74.0, "log10_of_the_rate_per_second": {"r²SCAN": 0.3, "HSE06": -0.1, "DD-PBE0": -0.4, "HISS": -1.2, "HSE06, relaxed": -0.1}, "range_in_decades": 1.5, "H's_rate_over_D's": 2.0}, "400 °C": {"prefactor_THz": 56.0, "log10_of_the_rate_per_second": {"r²SCAN": 3.2, "HSE06": 2.9, "DD-PBE0": 2.7, "HISS": 2.0, "HSE06, relaxed": 2.9}, "range_in_decades": 1.2, "H's_rate_over_D's": 1.7}}}]}], "note_on_the_runs": "A run of rough relaxations has up to four, with the time of all and the steps of the longest.", "run_times": ["rough r²SCAN relaxations of a search, in our DFT code, 19 runs (169 atoms): 120 to 593 s each on 8 vCPUs (AMD EPYC, Intel Xeon).", "rough r²SCAN bands, with their saddles and descents, in our DFT code, 48 runs (169 atoms): 78 to 2,611 s each on 8 vCPUs (AMD EPYC, Intel Xeon).", "r²SCAN saddle search and single point, in our DFT code, 6 runs (169 atoms): 287 to 346 s each on 8 vCPUs (AMD EPYC).", "single points in HSE06, DD-PBE0, HISS, with the search for lower states, in our DFT code, 10 runs (169 atoms): 39 to 57 s each on one H200.", "HSE06 saddle search and single point, in our DFT code, 5 runs (169 atoms): 28 to 37 s each on one H200.", "r²SCAN relaxation and single point, in our DFT code, 5 runs (169 atoms): 226 to 289 s each on 8 vCPUs (AMD EPYC).", "HSE06 relaxation and single point, in our DFT code, 5 runs (169 atoms): 21 to 39 s each on one H200.", "the whole cell's rough r²SCAN force constants, by finite differences, in our DFT code, 7 runs (169 atoms): 176 to 214 s each on one H200."]}